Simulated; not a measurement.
{"formula": "Zn2Co3O8", "space_group": "P6_3mc", "property": "infrared spectrum", "method": {"name": "r²SCAN+U (U = 2.3 eV on Co), from the harmonic vibrations at Γ and the Born charges, with those charges from Berry phases, and with the electronic permittivity in HSE06", "program": "dft", "known_error": "In our tests of r²SCAN on 200 measured infrared and Raman lines of 41 crystals, half of the frequencies were within 1.6% and nine in ten within 7%, soft ones worst, but no intensity was compared with a measurement; none of those tests was on a magnet."}, "notes": ["In our tests HSE06's electronic permittivity was 5% below the measured one in MnO, and 7 to 25% below PBEsol+U's in four oxides.", "By symmetry, the optical modes are 13E2, seen in Raman spectra alone; 9A1 + 12E1, seen in both Raman and infrared spectra; and 3A2 + 10B1 + 3B2, seen in neither.", "Only a few kinds of bond are examined in naming a mode's motion, so it may also stretch others.", "The magnetic order has less symmetry than the atoms, and the modes are averaged over its domains, so any splitting that it causes is left out.", "The lines are at their harmonic, transverse frequencies. Stability away from Γ wasn't calculated. Intensities are areas, averaged over directions and for a mole of the formula as it's written. A relative one has the largest as 100, and is null where symmetry forbids the line. Brackets give the direction of the field that is absorbed. Only the main shares of the kinetic energy are given.", "The remaining notes are on the crystal's structure and ground state.", "In our tests on oxides, the gap in r²SCAN with a U missed measured ones by 0.5 eV on average, and was about as often too wide as too narrow.", "r²SCAN+U can choose the wrong magnetic order, or give one to a crystal that really has none."], "caution": "Some of these results are doubtful; see the notes after them.", "values": {"infrared_active_lines": 21, "strongest_line_cm-1": 593, "its_intensity_km_per_mol": 2834, "total_intensity_km_per_mol": 9245, "highest_polar_longitudinal_frequency_cm-1": 744, "lines": [{"frequency_cm-1": 79, "symmetry": "E2", "relative_intensity": null, "raman_active": true, "kinetic_energy": "Co 51%, O 31%, Zn 18%"}, {"frequency_cm-1": 137, "symmetry": "E2", "relative_intensity": null, "raman_active": true, "kinetic_energy": "Zn 92%"}, {"frequency_cm-1": 153, "symmetry": "B1", "relative_intensity": null, "raman_active": false, "kinetic_energy": "Zn 51%, Co 28%, O 21%"}, {"frequency_cm-1": 175, "symmetry": "E1 (⊥ c)", "relative_intensity": 4, "raman_active": true, "kinetic_energy": "Zn 75%, Co 17%"}, {"frequency_cm-1": 176, "symmetry": "A1 (∥ c)", "relative_intensity": 0, "raman_active": true, "kinetic_energy": "Zn 95%"}, {"frequency_cm-1": 184, "symmetry": "E1 (⊥ c)", "relative_intensity": 0, "raman_active": true, "kinetic_energy": "Zn 73%, O 15%"}, {"frequency_cm-1": 195, "symmetry": "E2", "relative_intensity": null, "raman_active": true, "kinetic_energy": "Zn 66%, Co 20%"}, {"frequency_cm-1": 196, "symmetry": "B1", "relative_intensity": null, "raman_active": false, "kinetic_energy": "Zn 47%, Co 33%, O 20%"}, {"frequency_cm-1": 225, "symmetry": "A1 (∥ c)", "relative_intensity": 14, "raman_active": true, "kinetic_energy": "Zn 67%, O 19%"}, {"frequency_cm-1": 225, "symmetry": "A2", "relative_intensity": null, "raman_active": false, "kinetic_energy": "Co 82%, O 18%"}, {"frequency_cm-1": 228, "symmetry": "B1", "relative_intensity": null, "raman_active": false, "kinetic_energy": "Zn 95%"}, {"frequency_cm-1": 229, "symmetry": "B2", "relative_intensity": null, "raman_active": false, "kinetic_energy": "Co 84%, O 16%"}, {"frequency_cm-1": 268, "symmetry": "E2", "relative_intensity": null, "raman_active": true, "kinetic_energy": "O 55%, Co 40%"}, {"frequency_cm-1": 268, "symmetry": "E1 (⊥ c)", "relative_intensity": 2, "raman_active": true, "kinetic_energy": "Co 63%, O 35%"}, {"frequency_cm-1": 294, "symmetry": "E1 (⊥ c)", "relative_intensity": 2, "raman_active": true, "kinetic_energy": "O 89%"}, {"frequency_cm-1": 301, "symmetry": "E2", "relative_intensity": null, "raman_active": true, "kinetic_energy": "O 59%, Co 36%"}, {"frequency_cm-1": 392, "symmetry": "B1", "relative_intensity": null, "raman_active": false, "kinetic_energy": "O 80%, Co 19%"}, {"frequency_cm-1": 395, "symmetry": "E2", "relative_intensity": null, "raman_active": true, "kinetic_energy": "O 49%, Co 44%"}, {"frequency_cm-1": 398, "symmetry": "A1 (∥ c)", "relative_intensity": 0, "raman_active": true, "kinetic_energy": "O 75%, Co 23%"}, {"frequency_cm-1": 399, "symmetry": "E1 (⊥ c)", "relative_intensity": 23, "raman_active": true, "kinetic_energy": "O 50%, Co 44%"}, {"frequency_cm-1": 403, "symmetry": "E1 (⊥ c)", "relative_intensity": 21, "raman_active": true, "kinetic_energy": "Co 64%, O 36%"}, {"frequency_cm-1": 409, "symmetry": "E2", "relative_intensity": null, "raman_active": true, "kinetic_energy": "Co 51%, O 49%"}, {"frequency_cm-1": 441, "symmetry": "B2", "relative_intensity": null, "raman_active": false, "kinetic_energy": "O 99%", "motion": "stretches Co–O"}, {"frequency_cm-1": 446, "symmetry": "A2", "relative_intensity": null, "raman_active": false, "kinetic_energy": "O 97%", "motion": "stretches Co–O"}, {"frequency_cm-1": 477, "symmetry": "A1 (∥ c)", "relative_intensity": 3, "raman_active": true, "kinetic_energy": "O 81%, Co 18%"}, {"frequency_cm-1": 480, "symmetry": "B1", "relative_intensity": null, "raman_active": false, "kinetic_energy": "O 61%, Co 37%"}, {"frequency_cm-1": 492, "symmetry": "E1 (⊥ c)", "relative_intensity": 6, "raman_active": true, "kinetic_energy": "O 97%", "motion": "stretches Co–O"}, {"frequency_cm-1": 496, "symmetry": "E2", "relative_intensity": null, "raman_active": true, "kinetic_energy": "O 98%", "motion": "stretches Co–O"}, {"frequency_cm-1": 508, "symmetry": "A2", "relative_intensity": null, "raman_active": false, "kinetic_energy": "O 85%", "motion": "stretches Co–O"}, {"frequency_cm-1": 508, "symmetry": "A1 (∥ c)", "relative_intensity": 7, "raman_active": true, "kinetic_energy": "Co 70%, O 30%"}, {"frequency_cm-1": 517, "symmetry": "B2", "relative_intensity": null, "raman_active": false, "kinetic_energy": "O 85%", "motion": "stretches Co–O"}, {"frequency_cm-1": 520, "symmetry": "B1", "relative_intensity": null, "raman_active": false, "kinetic_energy": "O 50%, Co 49%"}, {"frequency_cm-1": 524, "symmetry": "E2", "relative_intensity": null, "raman_active": true, "kinetic_energy": "O 90%", "motion": "stretches Co–O"}, {"frequency_cm-1": 527, "symmetry": "E1 (⊥ c)", "relative_intensity": 92, "raman_active": true, "kinetic_energy": "O 91%", "motion": "stretches Co–O"}, {"frequency_cm-1": 553, "symmetry": "E2", "relative_intensity": null, "raman_active": true, "kinetic_energy": "O 86%", "motion": "stretches Co–O"}, {"frequency_cm-1": 554, "symmetry": "E1 (⊥ c)", "relative_intensity": 8, "raman_active": true, "kinetic_energy": "O 87%", "motion": "stretches Co–O"}, {"frequency_cm-1": 575, "symmetry": "A1 (∥ c)", "relative_intensity": 0, "raman_active": true, "kinetic_energy": "O 90%", "motion": "stretches Zn–O and Co–O"}, {"frequency_cm-1": 581, "symmetry": "B1", "relative_intensity": null, "raman_active": false, "kinetic_energy": "O 92%", "motion": "stretches Zn–O and Co–O"}, {"frequency_cm-1": 593, "symmetry": "E1 (⊥ c)", "relative_intensity": 100, "raman_active": true, "kinetic_energy": "O 83%, Co 15%", "motion": "stretches Co–O"}, {"frequency_cm-1": 597, "symmetry": "E2", "relative_intensity": null, "raman_active": true, "kinetic_energy": "O 85%", "motion": "stretches Co–O"}, {"frequency_cm-1": 639, "symmetry": "E2", "relative_intensity": null, "raman_active": true, "kinetic_energy": "O 96%", "motion": "stretches Co–O and Zn–O"}, {"frequency_cm-1": 645, "symmetry": "E1 (⊥ c)", "relative_intensity": 9, "raman_active": true, "kinetic_energy": "O 98%", "motion": "stretches Co–O"}, {"frequency_cm-1": 652, "symmetry": "B1", "relative_intensity": null, "raman_active": false, "kinetic_energy": "O 94%", "motion": "stretches Co–O and Zn–O"}, {"frequency_cm-1": 656, "symmetry": "A1 (∥ c)", "relative_intensity": 0, "raman_active": true, "kinetic_energy": "O 91%", "motion": "stretches Co–O"}, {"frequency_cm-1": 661, "symmetry": "E1 (⊥ c)", "relative_intensity": 13, "raman_active": true, "kinetic_energy": "O 81%, Co 18%", "motion": "stretches Co–O and Zn–O"}, {"frequency_cm-1": 673, "symmetry": "E2", "relative_intensity": null, "raman_active": true, "kinetic_energy": "O 81%, Co 19%", "motion": "stretches Co–O and Zn–O"}, {"frequency_cm-1": 699, "symmetry": "A1 (∥ c)", "relative_intensity": 20, "raman_active": true, "kinetic_energy": "O 82%, Co 18%", "motion": "stretches Co–O and Zn–O"}, {"frequency_cm-1": 710, "symmetry": "B1", "relative_intensity": null, "raman_active": false, "kinetic_energy": "O 96%", "motion": "stretches Zn–O"}, {"frequency_cm-1": 727, "symmetry": "A1 (∥ c)", "relative_intensity": 1, "raman_active": true, "kinetic_energy": "O 99%", "motion": "stretches Zn–O"}, {"frequency_cm-1": 746, "symmetry": "B1", "relative_intensity": null, "raman_active": false, "kinetic_energy": "O 82%, Co 18%", "motion": "stretches Co–O and Zn–O"}]}, "structure": {"cell": {"a": 5.645, "c": 9.215}, "sites": [["Zn", "2b", "1/3", "2/3", 0], ["Zn", "2b", "1/3", "2/3", 0.3956], ["Co", "6c", 0.1639, 0.8361, 0.6812], ["O", "2a", 0, 0, 0.0746], ["O", "2b", "1/3", "2/3", 0.7886], ["O", "6c", 0.1569, 0.8431, 0.2804], ["O", "6c", 0.4815, 0.5185, 0.5658]], "relaxed_in": "r²SCAN+U (U = 2.3 eV on Co)", "starting_structure": "a calculated one from the Materials Project"}, "ground_state": {"method": "r²SCAN+U", "program": "dft", "energy_above_hull_meV_per_atom": 112, "magnetic_order": "antiferromagnetic"}, "notes_on_the_results": {"notes": ["The second strongest line, at 527 cm⁻¹, is 92% as strong as the strongest, so a small error could make them change places.", "The Born charges, as means over directions and each element's atoms, are 2.55 for Zn, 3.38 for Co and −1.91 for O. A line's dipole needn't follow from the mean Born charges, since their principal values run from 2.06 to 3.68 for Zn, from 0.81 to 5.64 for Co and from −3.12 to −0.47 for O.", "The remaining notes are on the crystal's structure and ground state.", "Learned potentials relaxed some other structures of this formula and put them higher, and DFT didn't calculate them, so one may still be lower."]}, "run_times": {"this_property": ["r²SCAN+U finite-difference Γ-point phonons with their ground state (52 atoms, 54 k-points, spin-polarised): 45 min on 16 vCPUs (AMD EPYC).", "r²SCAN+U single point with Berry-phase polarisation, 47 runs (52 atoms, 112 k-points, spin-polarised): 75 s to 6.7 min each on 16 vCPUs, summing to 2.3 h.", "HSE06 single point (52 atoms, 16 k-points, spin-polarised): 43 min on 16 vCPUs (AMD EPYC).", "HSE06 DFPT permittivity and Born charges with their ground state (52 atoms, 16 k-points, further k-points of its own for the field's response, spin-polarised): 26 min on 32 vCPUs (Intel Xeon).", "Together these used 75 vCPU-hours."]}}